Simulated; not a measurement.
{"formula": "RhSF", "space_group": "P2_1/c", "property": "band gap", "method": {"name": "HSE06, without phonons or spin–orbit coupling, but for the values that name the coupling", "program": "dft", "known_error": "In our tests on 13 compounds of Ru, Rh or Os without moments, to which it gave under 2.3 eV, HSE06's gap was always wider than the measured one, by 0.35 eV on average."}, "notes": ["HSE06's band edges were sought on its k-mesh, at points where the ground state's bands lie at or near their edges, and where its own levels pointed to a narrower gap. So a place that symmetry doesn't fix is usually taken from those bands, and is only rough.", "Coordinates of k are in the reciprocal axes of the conventional cell."], "values": {"band_gap_eV": 1.59, "gap_type": "indirect", "valence_top_at": "zone-boundary point k = (0.5, 0, −0.5)", "conduction_bottom_at": "near k = (0.23, 0.15, 0.08)", "least_direct_gap_eV": 1.8, "least_direct_gap_at": "near k = (0.18, 0, 0.23)", "band_gap_with_spin_orbit_eV": 1.58}, "structure": {"cell": {"a": 6.02, "b": 5.179, "c": 5.937, "beta": 110.51}, "sites": [["Rh", "4e", 0.243, 0.0075, 0.2587], ["S", "4e", 0.1416, 0.1117, 0.8667], ["F", "4e", 0.3975, 0.6655, 0.1144]], "relaxed_in": "r²SCAN", "starting_structure": "a calculated one from the Alexandria database"}, "ground_state": {"method": "r²SCAN", "program": "dft", "energy_above_hull_meV_per_atom": 90, "band_gap_eV": 0.71, "magnetic_order": "none"}, "notes_on_the_results": {"notes": ["The gap with spin–orbit coupling is HSE06's, less the 0.01 eV that the coupling takes from the gap in r²SCAN on this structure.", "The remaining notes are on the crystal's structure and ground state.", "The crystal lies 90 meV per atom above another structure of this formula, one built by analogy with a form of RhSeF, in space group P3m1."]}, "run_times": {"this_property": ["HSE06 single point with band energies (12 atoms, 96 k-points, bands at 7 k-points): 29 s on 16 vCPUs (AMD EPYC).", "r²SCAN+SOC single point with band energies (12 atoms, 96 k-points, with a search for the band edges over many further k-points): 14 s on 16 vCPUs (AMD EPYC).", "Together these used 11 vCPU-minutes.", "Of these, the runs added for a study of the band edges with spin–orbit coupling (methods run: r²SCAN+SOC) used 3.7 vCPU-minutes.", "A calculation may also rest on runs that weren't added for it."]}}